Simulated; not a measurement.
{"formula": "Ca3Pd2Zn3", "space_group": "Cmcm", "property": "plasma frequency and Fermi velocity", "method": {"name": "r²SCAN", "program": "The DFT code and BoltzTraP2 26.3.1", "known_error": "In our tests on 28 metals, its plasma frequencies missed the measured ones by 13% in the median and were mostly too high, most of all in the magnets Fe and FeSn, at 1.7 and 2.6 times the measured."}, "notes": ["BoltzTraP2 interpolated the bands from 1910 irreducible k-points. The sums over the Fermi surface are at 300 K, without spin–orbit coupling. The plasma frequency is Drude's, unscreened. All electrons are taken to have one mean free path λ, which isn't calculated. Correlations that make electrons heavier are left out."], "structure": {"cell": {"a": 4.405, "b": 10.428, "c": 15.077}, "sites": [["Ca", "4c", 0, 0.123, 0.25], ["Ca", "8f", 0, 0.413, 0.1049], ["Pd", "8f", 0, 0.2914, 0.6003], ["Zn", "4c", 0, 0.8206, 0.25], ["Zn", "8f", 0, 0.1244, 0.0351]], "relaxed_in": "r²SCAN", "starting_structure": "a calculated one from the Alexandria database"}, "values": {"plasma_frequency_eV": 3.72, "rms_fermi_velocity_1e5_m_per_s": 4.95, "resistivity_times_mean_free_path_1e-16_ohm_m2": 18.8, "lowest_plasma_frequency_eV": 2.81, "highest_plasma_frequency_eV": 4.17, "resistivity_times_mean_free_path_along_best_axis_1e-16_ohm_m2": 15.0, "resistivity_times_mean_free_path_along_worst_axis_1e-16_ohm_m2": 29.1}, "ground_state": {"method": "r²SCAN", "program": "dft", "energy_above_hull_meV_per_atom": 21, "magnetic_order": "none"}, "notes_on_the_results": {"notes": ["The plasma frequency is 4.17 eV along a, 4.03 along c and 2.81 along b, with a root mean square of 3.72. On their own k-mesh, these sums have 0.47 states per eV and atom at the Fermi level.", "The resistivity times λ is 15.0 × 10⁻¹⁶ Ω m² along a, 17.1 along c and 29.1 along b, with a harmonic mean of 18.8."]}, "run_times": {"this_property": ["r²SCAN single point with band energies, 10 runs (16 atoms, 180 k-points): from 20 s (bands at 60 k-points) to 61 s (bands at 320 k-points) on 16 vCPUs, summing to 7.4 min.", "BoltzTraP2, band interpolation and Boltzmann transport, 5 runs (16 atoms, 9 bands): from 4 s (303 irreducible k-points) to 19 s (1,910 irreducible k-points) on 4 vCPUs (Intel Xeon), summing to 42 s.", "Together these used 2.0 vCPU-hours."]}}